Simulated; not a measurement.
{"formula": "C32H28CaO14PbS4", "space_group": "C2/m", "property": "relaxed structure and formation energy", "method": {"name": "r²SCAN+rVV10", "program": "dft", "known_error": "On molecular and organic crystals with hydrogen in our tests, none with a Hubbard U, it put 14 formation energies 0.1 eV per atom below their measured enthalpies, and made volumes 5% too small, on average. Its competing phases and elements may have used any of our builds. Put on one zero, their energies agreed within 0.13 meV per atom in nine of ten, but about one magnetic run in fifty ended in another state."}, "notes": ["The values with spin–orbit coupling rest on a further run, with no atom moved. All the others leave it out.", "The hull is built from a list of measured and predicted phases of these elements, in the same method. Most of those were relaxed by a learned potential and then loosely by DFT, which in a few left the potential's cell as it was.", "Without spin–orbit coupling, which lowers free atoms of Tl, Pb, Bi and Po, the cohesive energy is too high.", "The formation energy leaves out zero-point energy, which matters with so much hydrogen.", "An organic compound can lie far above the hull and still keep, since its bonds change only over high barriers.", "The groups are judged by their atoms' distances, and leave out bonds to metals.", "A label such as H1 counts that element's sites, in the structure's order.", "Our list of phases has no other structure of this formula, so none was compared.", "The gap in r²SCAN+rVV10 is typically 20 to 30% too narrow, by our tests."], "values": {"formation_energy_eV_per_atom": -0.422, "energy_above_hull_meV_per_atom": 217, "cohesive_energy_eV_per_atom": 5.04, "band_gap_eV": 2.62, "gap_is_direct": false, "least_direct_gap_eV": 2.66, "density_g_per_cm3": 2.03, "volume_Å3_per_atom": 10.36, "magnetic_order": "none", "formation_energy_with_spin_orbit_eV_per_atom": -0.418, "band_gap_with_spin_orbit_eV": 2.6, "least_direct_gap_with_spin_orbit_eV": 2.64, "covalent_groups_of_non_metals_per_formula_unit": {"C2H6OS": 2, "C14H8O6S": 2}, "dimensions_of_bonding": 2, "is_polar": false, "nearest_neighbours_Å": {"H–C": 1.08, "C–O": 1.25, "C–C": 1.38, "O–S": 1.44, "Ca–O": 2.3, "Pb–O": 2.59}, "neighbours": {"Ca": "6 O (4 at 2.30 and 2 at 2.37 Å) [CaO₆ octahedron, angles 83 to 97°]", "Pb": "8 O (4 at 2.59 and 4 at 2.86 Å) and 2 S at 3.22 Å", "H1, H2, H3, H4, H5, H6 and H7": "1 C at 1.08 to 1.09 Å", "C1": "3 H at 1.09 Å and 1 S at 1.79 Å", "C2, C5, C6 and C7": "1 H at 1.08 Å and 2 C at 1.38 to 1.40 Å (C–C–C 118 to 121°)", "C3": "2 C at 1.39 Å (122° apart) and 1 S at 1.77 Å", "C4": "2 O at 1.25 and 1.27 Å (124° apart) and 1 C at 1.50 Å", "C8": "3 C (2 at 1.40 and 1 at 1.50 Å)", "O1": "1 S at 1.52 Å and 1 Ca at 2.37 Å", "O2": "1 C at 1.27 Å, 1 Ca at 2.30 Å and 1 Pb at 2.86 Å", "O3": "1 S at 1.44 Å", "O4": "1 C at 1.25 Å and 1 Pb at 2.59 Å (C–O–Pb 100°)", "S1": "2 O at 1.44 Å (120° apart) and 2 C at 1.77 Å", "S2": "1 O at 1.52 Å, 2 C at 1.79 Å and 1 Pb at 3.22 Å"}, "shortest_distances_of_other_pairs_Å": {"Pb–C": 3.07}, "lowest_mixture_of_other_formulas": [{"formula": "H2O", "space_group": "R-3", "share_of_atoms": 0.525, "formation_energy_eV_per_atom": -1.067, "structure_is_from": "the Materials Project"}, {"formula": "C", "share_of_atoms": 0.4}, {"formula": "CaS", "space_group": "Fm-3m", "share_of_atoms": 0.025, "formation_energy_eV_per_atom": -2.485, "structure_is_from": "the Materials Project"}, {"formula": "PbS", "space_group": "Fm-3m", "share_of_atoms": 0.025, "formation_energy_eV_per_atom": -0.671, "structure_is_from": "the Materials Project"}, {"formula": "S", "share_of_atoms": 0.025}], "energy_above_that_mixture_meV_per_atom": 217}, "structure": {"cell": {"a": 11.101, "b": 23.36, "c": 8.164, "beta": 128.5}, "sites": [["Ca", "2a", 0, 0, 0], ["Pb", "2c", 0, 0, 0.5], ["H", "8j", 0.042, 0.4426, 0.184], ["H", "8j", -0.0078, 0.2604, 0.8326], ["H", "8j", -0.0279, 0.4472, 0.3321], ["H", "8j", 0.1178, 0.1252, 0.1384], ["H", "8j", 0.1356, 0.4026, 0.4187], ["H", "8j", 0.1379, 0.3393, 0.0989], ["H", "8j", 0.245, 0.2966, 0.6063], ["C", "8j", 0.073, 0.442, 0.3395], ["C", "8j", 0.0783, 0.2857, 0.8423], ["C", "8j", 0.1119, 0.2745, 0.7074], ["C", "8j", 0.1547, 0.0896, 0.8521], ["C", "8j", 0.1581, 0.3293, 0.9881], ["C", "8j", 0.2009, 0.1504, 0.1412], ["C", "8j", 0.2216, 0.3057, 0.7142], ["C", "8j", 0.2329, 0.1383, 1.0043], ["O", "4i", 0.2621, 0, 0.3033], ["O", "8j", 0.0424, 0.0652, 0.829], ["O", "8j", 0.0977, 0.1939, 0.4704], ["O", "8j", 0.2048, 0.0751, 0.757], ["S", "4h", 0, 0.2249, 0.5], ["S", "4i", 0.2969, 0, 0.5154]], "relaxed_in": "r²SCAN+rVV10", "before_relaxation": {"source": "a measured one from the Crystallography Open Database", "space_group": "C2/m", "cell": {"a": 11.443, "b": 23.672, "c": 8.166, "beta": 128.6}, "sites": [["Ca", "2a", 0, 0, 0], ["Pb", "2c", 0, 0, 0.5], ["H", "8j", 0.0085, 0.4527, 0.2008], ["H", "8j", 0.0114, 0.2708, 0.8395], ["H", "8j", 0.0339, 0.4336, 0.4048], ["H", "8j", 0.1263, 0.1291, 0.1312], ["H", "8j", 0.1371, 0.4101, 0.3556], ["H", "8j", 0.1465, 0.3415, 0.0863], ["H", "8j", 0.243, 0.299, 0.6266], ["C", "8j", 0.0824, 0.4425, 0.3454], ["C", "8j", 0.0836, 0.291, 0.8454], ["C", "8j", 0.1127, 0.2793, 0.7071], ["C", "8j", 0.148, 0.0876, 0.8468], ["C", "8j", 0.1642, 0.3334, 0.992], ["C", "8j", 0.199, 0.149, 0.1373], ["C", "8j", 0.2225, 0.3083, 0.7171], ["C", "8j", 0.2282, 0.1357, 0.9997], ["O", "4i", 0.2549, 0, 0.3016], ["O", "8j", 0.0408, 0.0646, 0.8288], ["O", "8j", 0.0909, 0.2003, 0.4637], ["O", "8j", 0.19, 0.0735, 0.7443], ["S", "4h", 0, 0.2308, 0.5], ["S", "4i", 0.2924, 0, 0.5154]]}}, "measured": ["Measured at an unlisted temperature: a = 11.443 Å, b = 23.672 Å, c = 8.166 Å and β = 128.60° (Lin et al., CrystEngComm, 2010; COD 7212708). The relaxed volume is 4.2% smaller. In the measured cell, the relaxed fractional coordinates put every atom but H within 0.17 Å of its measured place, and every H within 0.66 Å. A measured place of H is often rough, above all where it was found with X-rays, which hardly see H and put it too near the atom that it is bonded to."], "notes_on_the_results": {"notes": ["DFT reaches this structure both by itself and after a learned potential has taken the relaxation's first steps. No distortion of lower symmetry was looked for, except any that an order of spins or orbitals brings, so the crystal may be unstable against one.", "Through its 6 O, Ca shares edges with 2 Pb. Through its 8 O, Pb shares edges with 2 Ca. That count leaves out C and S.", "The strongest bonds, judged by their lengths, form layers, and the shortest contact between those is H–O at 2.20 Å. Between atoms other than H it is C–O at 3.17 Å.", "The formation energy is relative to fcc Ca, fcc Pb, H₂ molecules, graphite, O₂ molecules and orthorhombic S₈.", "No moments survive from a start with parallel spins.", "The band gap is indirect, from the zone-boundary point k = (0.5, 0.5, −0.5) to Γ. The least direct gap lies at a point near k = (0.45, 0, −0.3). Here k is in the reciprocal axes of the conventional cell."]}, "run_times": {"relaxation_and_ground_state": ["The learned potential PET-MAD, first guess at the structure, which DFT may not use (80 atoms): 54 s on 4 vCPUs (AMD EPYC).", "r²SCAN+rVV10 single point, 3 runs (80 atoms): from 11 s (9 k-points) to 21 s (12 k-points, spin-polarised) on 16 vCPUs (AMD EPYC), summing to 51 s.", "r²SCAN+rVV10 relaxation, 4 runs (80 atoms): from 19 s (9 k-points, 6 steps) to 47 s (12 k-points, 14 steps) on 16 vCPUs (AMD EPYC), summing to 2.0 min.", "r²SCAN+rVV10 single point with band energies, 3 runs (80 atoms, 12 k-points): from 18 s (bands at 15 k-points) to 33 s (bands at 44 k-points) on 16 vCPUs (AMD EPYC), summing to 79 s.", "r²SCAN+rVV10+SOC single point with band energies (80 atoms, 9 k-points, bands at 11 k-points): 35 s on 16 vCPUs (AMD EPYC).", "Together these used 79 vCPU-minutes."]}}